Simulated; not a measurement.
{"material": "amorphous SiO₂/largely crystalline HfO₂ with an oxide layer of 50% Ta and 50% Zr, at 10.9×10¹⁴ cations/cm²", "family": "thinner and thicker dipole layers between amorphous silica and largely crystalline hafnia", "design": {"dopant": "Ta", "codopant": "Zr", "share": 50, "cations": 12}, "added_cations_1e14_per_cm2": {"Ta": 5.44, "Zr": 5.44}, "method": "Learned potentials made this structure. NEP89 quenched the two films, and PET-MAD relaxed them, and then, with every mass set to 25 u, melted the middle of the stack at 5000 K, held it at 3200 K for 4.5 ps, cooled it to 1400 K in 9 ps and then to 100 K, and relaxed it. r²SCAN at 500 eV (PAW, Γ point, dipole correction) then relaxed it for up to 12 steps, towards 0.12 eV/Å. Atoms tagged 0 stayed where the potentials put them, and those tagged 2 moved as one body. The undoped stacks' and crystalline oxides' values were calculated beforehand in the DFT code, with the same PAW files. A threshold shift is the vacuum step of a blank, which is the same stack with a layer of HfO₂, less this stack's. The blank's layer has as many cations as this one. What HSE06 adds to the blank is taken from a blank with eight. No cell was tested for whether bonds still join the silica to the hafnia.", "check_against_measurements": "At this dose the method failed its check. With La, Al and Y, mean shifts from the blank were 0.37 V off, where predicting no shift gives 0.29, though the three came out in the measured order. From the stack with no layer, which wasn't the check's zero, they were 0.20 V off. The measured values were interpolated or scaled from other doses, and the other elements and quantities are unchecked at this one. Measured with Ta alone, in other stacks: about +0.1 V from a cap of unknown dose (Sato et al., VLSI Symposium 2008). No measured shift was compared for Zr.", "limits": "There is no silicon channel, gate metal or fixed charge, and the layer was put at the interface by hand. The potentials have no explicit long-range electrostatics. PET-MAD's energies favour large dipoles more than r²SCAN's do, so it probably exaggerates differences between layers. The slab's free faces can set its gap. The melt's height is fixed by an assumed volume for each oxide, which the added thickness mostly repeats.", "note": "This is one small glass. Its step scatters from glass to glass by 0.6 to 1.2 V, depending on the layer, so only the mean of many is a prediction. A state's shares are as the DFT code divides it among the atoms, and another division would give other shares.", "zero_of_the_shifts": "The blank only adds HfO₂ to HfO₂, which should shift nothing, yet its vacuum step lies 0.41 ± 0.05 V from that of the stack with no layer, for an unknown cause. So the zero of these shifts is unsure by about that much, and those from the blank were mostly more negative than the measured ones. This layer's mean shift is negative from the blank and positive from the stack with no layer, so the calculation doesn't show which way it moves a threshold.", "threshold_shift_of_all_cells_V": {"mean": -0.177, "standard_error": 0.065, "cells": 128, "mean_from_the_stack_with_no_layer": 0.232}, "r2SCAN": {"vacuum_step_hafnia_less_silica_eV": -1.067, "slab_gap_eV": 4.076, "highest_filled_state_shares": {"O": 0.94, "Si": 0.02, "Hf": 0.01, "Ta": 0.01, "Zr": 0.02}, "lowest_empty_state_shares": {"O": 0.33, "Si": 0.01, "Hf": 0.04, "Ta": 0.5, "Zr": 0.11}, "threshold_shift_V": -0.772, "largest_force_left_eV_per_angstrom": 0.06, "dopants": {"Ta": {"effective_coordination_number": 4.81, "oxygen_bond_angstrom": 1.92, "share_of_its_oxygens_on_Si": 0.42, "share_of_its_oxygens_on_Hf": 0.31}, "Zr": {"effective_coordination_number": 5.31, "oxygen_bond_angstrom": 2.091, "share_of_its_oxygens_on_Si": 0.19, "share_of_its_oxygens_on_Hf": 0.59}}, "Si_O_Si_bridges": 40, "oxygens_on_one_Si": 16, "O_O_bonds": 0}, "structure_from_the_learned_potentials": {"cell_angstrom": [10.5, 10.5, 31.0], "elements": "O O O O O Si Si O O O O O O O Si O O Si O O O Si Si Si Si O O Si O O O Si O Si O O O O O O O Si O O O Si O Si O O Si Si O O Si O Si O O Si Si O O O Si O Si O O Si O Si O O O O Hf Hf O Hf Hf O O O O O O O O Hf O O Hf Hf O Hf O Hf Hf O O O Hf O Hf Hf O Hf O Hf O O O O Hf O Hf Hf O Hf O Hf O Hf O O O O O O O O O O O O O O O Hf Hf Hf O O Ta O Ta O O Zr O O Zr O Ta O O Ta O Ta O O O O O Zr O O O O O O O Zr O O Ta Zr O O O O Zr", "tags": "000100001100000111100001011101001111100100100110101111101101001110011110211212212211111222212122211111211222112122121222111211122212112221212112111111111111111111111111111111111111111", "positions_angstrom": [[8.595, 2.858, 5.264], [7.49, 2.323, 7.575], [4.572, 2.184, 7.859], [1.96, 2.452, 11.234], [8.938, 7.068, 8.516], [7.246, 3.088, 6.166], [4.482, 1.883, 6.27], [7.182, 4.684, 6.448], [8.417, 0.545, 11.808], [4.858, 0.079, 9.27], [0.291, 10.341, 7.929], [3.583, 8.041, 5.812], [9.866, 8.601, 6.223], [5.073, 6.066, 6.377], [10.054, 2.414, 5.866], [7.305, 7.628, 10.835], [10.278, 4.31, 11.844], [5.136, 1.651, 9.326], [4.33, 2.497, 10.401], [5.875, 2.416, 5.586], [7.478, 7.368, 6.414], [3.532, 6.531, 6.416], [8.811, 2.454, 8.496], [5.047, 2.27, 17.042], [6.568, 6.095, 6.951], [9.111, 3.669, 9.49], [3.967, 8.909, 13.28], [2.022, 0.883, 11.687], [2.935, 6.519, 7.937], [3.17, 4.766, 10.105], [10.207, 0.818, 5.529], [3.209, 9.513, 6.4], [2.5, 10.418, 10.449], [9.692, 10.065, 11.743], [0.55, 0.333, 12.165], [3.066, 0.817, 12.95], [9.041, 1.143, 9.372], [2.65, 5.409, 5.603], [6.499, 6.269, 8.572], [6.609, 1.615, 10.094], [4.184, 0.282, 6.025], [2.167, 3.931, 6.144], [0.776, 5.436, 9.536], [8.343, 9.506, 8.041], [10.048, 2.59, 7.477], [7.783, 6.652, 9.573], [6.424, 1.865, 12.746], [9.527, 10.202, 8.939], [8.733, 6.301, 13.178], [0.786, 3.398, 5.44], [3.272, 3.467, 11.117], [2.565, 3.639, 16.394], [9.918, 9.416, 10.262], [4.129, 8.333, 10.378], [8.151, 7.585, 12.338], [2.064, 4.099, 7.778], [3.602, 9.623, 9.534], [4.666, 0.019, 15.184], [1.741, 9.798, 5.805], [9.991, 4.769, 10.295], [8.673, 8.107, 7.247], [3.147, 9.31, 8.002], [2.123, 9.767, 14.817], [3.753, 3.974, 12.536], [3.518, 10.254, 14.085], [3.262, 2.797, 5.739], [2.335, 5.307, 8.849], [4.577, 6.484, 12.538], [5.999, 9.97, 11.714], [6.834, 0.81, 11.521], [9.054, 2.593, 17.391], [0.245, 10.005, 6.339], [3.88, 2.772, 25.669], [4.958, 2.77, 22.042], [9.041, 2.462, 13.915], [1.438, 2.772, 25.73], [8.73, 0.984, 21.624], [2.588, 4.521, 25.304], [9.088, 8.021, 23.715], [0.984, 9.898, 20.235], [10.499, 6.27, 24.205], [9.129, 9.776, 25.665], [4.959, 4.608, 20.3], [5.488, 5.738, 15.073], [2.497, 6.565, 18.706], [10.055, 1.205, 20.071], [2.431, 6.474, 21.476], [9.128, 2.776, 25.668], [6.687, 2.773, 25.722], [2.587, 1.021, 25.303], [6.368, 1.024, 23.904], [7.713, 6.318, 21.862], [7.834, 4.523, 25.296], [3.516, 4.632, 21.644], [1.438, 9.77, 25.728], [0.001, 2.773, 24.199], [9.09, 1.029, 23.712], [1.023, 2.761, 20.582], [3.549, 1.047, 21.632], [7.662, 9.699, 21.473], [2.342, 9.802, 21.924], [10.159, 4.255, 20.015], [2.587, 8.02, 25.305], [5.579, 3.329, 18.185], [0.917, 6.0, 19.966], [5.249, 6.274, 24.195], [6.364, 4.524, 23.905], [7.834, 8.022, 25.297], [4.956, 6.307, 22.114], [6.119, 2.899, 20.319], [3.84, 1.024, 23.718], [2.124, 1.121, 20.072], [6.688, 6.274, 25.721], [3.881, 9.776, 25.675], [8.968, 7.949, 21.449], [3.839, 8.027, 23.718], [3.535, 8.159, 21.681], [7.837, 1.024, 25.295], [1.116, 1.022, 23.914], [0.003, 9.771, 24.198], [10.227, 6.153, 21.881], [8.822, 4.505, 21.556], [2.436, 2.778, 22.033], [5.25, 2.773, 24.196], [5.369, 9.221, 18.156], [7.89, 7.725, 19.663], [10.183, 2.759, 22.12], [1.114, 4.524, 23.918], [1.44, 6.271, 25.736], [3.883, 6.274, 25.672], [10.179, 9.816, 21.934], [6.688, 9.774, 25.723], [5.4, 6.446, 18.39], [4.953, 1.102, 20.124], [9.085, 4.529, 23.713], [3.836, 4.527, 23.715], [9.129, 6.272, 25.677], [7.646, 2.721, 21.737], [1.116, 8.017, 23.916], [6.284, 6.242, 20.424], [5.249, 9.774, 24.199], [7.401, 6.566, 14.983], [7.476, 1.08, 19.749], [6.365, 8.024, 23.906], [5.117, 8.143, 12.044], [7.657, 5.177, 16.619], [2.053, 8.042, 15.571], [1.17, 3.804, 17.207], [10.07, 6.108, 18.29], [3.708, 5.175, 14.129], [3.64, 4.88, 16.554], [4.956, 9.843, 21.984], [9.358, 8.05, 17.849], [7.431, 4.555, 19.995], [7.159, 2.296, 14.385], [0.1, 7.978, 20.104], [6.821, 7.842, 13.232], [9.326, 4.315, 13.533], [6.321, 8.138, 15.768], [6.164, 9.848, 16.397], [5.824, 0.979, 17.468], [10.328, 9.898, 18.391], [10.093, 4.802, 15.113], [2.429, 3.677, 14.792], [8.713, 5.764, 10.55], [9.742, 4.473, 17.13], [7.466, 4.338, 14.018], [9.304, 8.702, 12.546], [7.915, 9.75, 17.446], [2.809, 8.92, 19.645], [7.278, 0.649, 15.232], [8.771, 7.467, 16.08], [3.433, 2.314, 16.922], [8.883, 0.86, 18.269], [0.687, 7.998, 16.718], [2.254, 6.604, 14.413], [3.887, 7.76, 18.497], [5.663, 5.035, 17.007], [5.039, 7.983, 20.266], [3.576, 8.073, 16.629], [5.758, 2.93, 15.666], [2.168, 4.346, 20.107], [6.064, 9.906, 20.1]]}, "structure_after_r2SCAN": {"cell_angstrom": [10.5, 10.5, 31.0], "elements": "O O O O O Si Si O O O O O O O Si O O Si O O O Si Si Si Si O O Si O O O Si O Si O O O O O O O Si O O O Si O Si O O Si Si O O Si O Si O O Si Si O O O Si O Si O O Si O Si O O O O Hf Hf O Hf Hf O O O O O O O O Hf O O Hf Hf O Hf O Hf Hf O O O Hf O Hf Hf O Hf O Hf O O O O Hf O Hf Hf O Hf O Hf O Hf O O O O O O O O O O O O O O O Hf Hf Hf O O Ta O Ta O O Zr O O Zr O Ta O O Ta O Ta O O O O O Zr O O O O O O O Zr O O Ta Zr O O O O Zr", "tags": "000100001100000111100001011101001111100100100110101111101101001110011110211212212211111222212122211111211222112122121222111211122212112221212112111111111111111111111111111111111111111", "positions_angstrom": [[8.595, 2.858, 5.264], [7.49, 2.323, 7.575], [4.572, 2.184, 7.859], [1.801, 2.64, 11.024], [8.938, 7.068, 8.516], [7.246, 3.088, 6.166], [4.482, 1.883, 6.27], [7.182, 4.684, 6.448], [8.236, 0.646, 11.793], [4.735, 0.143, 9.338], [0.291, 10.341, 7.929], [3.583, 8.041, 5.812], [9.866, 8.601, 6.223], [5.073, 6.066, 6.377], [10.054, 2.414, 5.866], [7.385, 7.775, 10.712], [10.212, 4.446, 11.908], [5.053, 1.702, 9.351], [4.254, 2.548, 10.437], [5.875, 2.416, 5.586], [7.478, 7.368, 6.414], [3.532, 6.531, 6.416], [8.811, 2.454, 8.496], [4.659, 2.488, 16.817], [6.568, 6.095, 6.951], [9.156, 3.622, 9.529], [3.594, 9.107, 13.326], [1.806, 1.082, 11.507], [2.935, 6.519, 7.937], [3.228, 4.849, 10.08], [10.207, 0.818, 5.529], [3.209, 9.513, 6.4], [2.273, 10.574, 10.302], [9.53, 10.201, 11.724], [0.359, 0.557, 12.057], [2.871, 1.05, 12.743], [9.018, 1.136, 9.363], [2.65, 5.409, 5.603], [6.499, 6.269, 8.572], [6.529, 1.665, 10.073], [4.184, 0.282, 6.025], [2.167, 3.931, 6.144], [0.776, 5.424, 9.559], [8.343, 9.506, 8.041], [10.048, 2.59, 7.477], [7.777, 6.678, 9.56], [6.252, 2.066, 12.679], [9.527, 10.202, 8.939], [8.54, 6.477, 13.102], [0.786, 3.398, 5.44], [3.189, 3.557, 11.094], [2.086, 3.796, 16.261], [9.843, 9.448, 10.302], [3.881, 8.464, 10.436], [7.998, 7.764, 12.267], [2.064, 4.099, 7.778], [3.443, 9.732, 9.53], [4.248, 0.388, 15.068], [1.741, 9.798, 5.805], [9.966, 4.781, 10.321], [8.673, 8.107, 7.247], [3.147, 9.31, 8.002], [1.684, 10.127, 14.599], [3.543, 4.06, 12.553], [3.131, 10.542, 13.965], [3.262, 2.797, 5.739], [2.335, 5.307, 8.849], [4.198, 6.679, 12.554], [5.766, 10.12, 11.79], [6.659, 0.926, 11.545], [8.39, 2.883, 17.028], [0.245, 10.005, 6.339], [3.248, 3.165, 25.35], [4.332, 3.152, 21.744], [8.797, 2.694, 13.92], [0.807, 3.164, 25.411], [8.136, 1.365, 21.303], [1.956, 4.914, 24.985], [8.456, 8.413, 23.396], [0.38, 10.282, 19.901], [9.868, 6.663, 23.886], [8.497, 10.169, 25.346], [4.348, 4.983, 19.99], [5.083, 5.947, 14.967], [1.929, 6.895, 18.423], [9.428, 1.582, 19.723], [1.828, 6.874, 21.187], [8.496, 3.168, 25.349], [6.055, 3.166, 25.404], [1.955, 1.414, 24.984], [5.736, 1.416, 23.585], [7.111, 6.671, 21.615], [7.202, 4.915, 24.978], [2.911, 5.018, 21.334], [0.807, 10.162, 25.409], [-0.63, 3.165, 23.88], [8.459, 1.422, 23.393], [0.42, 3.13, 20.219], [2.922, 1.431, 21.313], [7.06, 10.058, 21.131], [1.725, 10.19, 21.605], [9.515, 4.584, 19.571], [1.955, 8.412, 24.986], [5.061, 3.581, 17.979], [0.33, 6.392, 19.691], [4.618, 6.666, 23.876], [5.732, 4.916, 23.587], [7.203, 8.415, 24.978], [4.339, 6.699, 21.803], [5.525, 3.268, 20.068], [3.208, 1.416, 23.399], [1.518, 1.494, 19.746], [6.056, 6.666, 25.402], [3.249, 10.168, 25.356], [8.346, 8.322, 21.139], [3.207, 8.42, 23.399], [2.922, 8.557, 21.363], [7.205, 1.416, 24.976], [0.484, 1.415, 23.595], [-0.629, 10.163, 23.88], [9.629, 6.496, 21.529], [8.216, 4.873, 21.231], [1.817, 3.15, 21.692], [4.618, 3.165, 23.877], [4.718, 9.605, 17.846], [7.291, 8.001, 19.422], [9.587, 3.164, 21.772], [0.482, 4.916, 23.599], [0.809, 6.663, 25.417], [3.251, 6.666, 25.353], [9.568, 10.219, 21.616], [6.056, 10.166, 25.404], [4.835, 6.823, 18.114], [4.333, 1.488, 19.807], [8.453, 4.922, 23.394], [3.205, 4.92, 23.396], [8.497, 6.665, 25.358], [7.048, 3.121, 21.475], [0.484, 8.41, 23.597], [5.698, 6.635, 20.159], [4.617, 10.167, 23.881], [7.028, 6.73, 14.836], [6.88, 1.486, 19.531], [5.734, 8.417, 23.587], [4.783, 8.332, 12.127], [7.217, 5.49, 16.556], [1.567, 8.334, 15.238], [0.723, 3.913, 17.159], [9.612, 6.502, 17.999], [3.266, 5.351, 14.069], [3.179, 5.046, 16.367], [4.348, 10.234, 21.664], [8.915, 8.413, 17.567], [6.817, 4.938, 19.702], [6.91, 2.532, 14.342], [-0.511, 8.376, 19.79], [6.571, 7.923, 13.043], [9.132, 4.536, 13.526], [5.881, 8.403, 15.484], [5.687, 10.064, 16.191], [5.592, 1.294, 17.282], [9.763, 10.3, 18.054], [9.749, 5.092, 15.148], [1.875, 3.887, 14.664], [8.622, 5.709, 10.507], [9.284, 4.699, 17.108], [7.23, 4.571, 13.946], [9.12, 8.891, 12.604], [7.332, 9.912, 17.367], [2.201, 9.284, 19.324], [6.949, 0.85, 15.136], [8.321, 7.802, 15.816], [3.034, 2.482, 16.7], [8.204, 1.179, 17.958], [0.228, 8.37, 16.412], [1.814, 6.813, 14.185], [3.298, 8.093, 18.203], [5.214, 5.306, 16.884], [4.439, 8.368, 19.96], [3.075, 8.322, 16.31], [5.385, 3.184, 15.484], [1.537, 4.749, 19.841], [5.452, 10.306, 19.786]]}, "run_times": ["melt and quench of 2 cells with the learned potential PET-MAD, 64 runs (183 atoms): 2,191 to 5,471 s each on 4 vCPUs (AMD EPYC, Intel Xeon).", "r²SCAN relaxation, 128 runs (183 atoms): 156 to 1,100 s each on 16 vCPUs (AMD EPYC, Intel Xeon).", "HSE06 single point, 4 runs (183 atoms): 549 to 808 s each on 16 vCPUs (AMD EPYC)."]}